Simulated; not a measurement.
{"formula": "ZnFeSi2O6", "space_group": "C2/c", "property": "lattice thermal conductivity", "of": {"temperature_K": 600}, "method": {"name": "the phonons' Boltzmann equation with three-phonon, four-phonon and isotope scattering but none by spins, and wave-like tunnelling between branches, on forces from r²SCAN+U", "program": "The DFT code, phono3py 4.13 and FourPhonon 1.3, with our own scripts for the force constants", "known_error": "In our test of r²SCAN near 300 K on 7 crystals with such strongly damped phonons, it was typically a factor of 1.4 from the measured value, and mostly too low. None of those was a metal or a magnet, or held hydrogen."}, "notes": ["The crystal is taken as perfectly ordered, and any mixing of its elements on one kind of site, as in a solid solution, would usually lower the conductivity, and greatly if their masses differ widely.", "The conductivity is a mean over directions, for the perfect lattice as it is at 0 K, whether or not that survives to this temperature.", "The force constants were fitted to the forces in 36 randomly displaced supercells, with Born charges found by perturbation theory with PBEsol+U, on the crystal as relaxed in that, with a U of 3.5 eV on Fe.", "The forces are those of the antiferromagnetic state that was calculated, at 0 K. Heat that the spins carry is left out, and so is their scattering of phonons. That scattering would lower the lattice's part, above all where the spins are disordered. In our test at 300 K, MnF₂, MnO and MnTe, and NiO and Fe₂O₃ with a U, came out at 0.7 to 1.4 times their measured conductivities, but Cr₂O₃ at 3.4 times.", "The strongest bonds set the cubic forces' share, which says little of a loosely held atom.", "The carriers' medians are weighted by the heat that each mode carries, and that of the free path needn't be the product of the other two. These medians follow whichever modes still carry the heat, so more scattering can raise them.", "The carriers' speed along a direction is only its part that way, and the figures that name no direction are of the mean.", "Branches are counted from the lowest at each wavevector.", "The phonons' mesh has 350 wavevectors, and a listed mode's share of the heat is that of all its equivalent wavevectors together. The modes nearest Γ also stand for the longer waves that the mesh misses, so their shares, and those of the lowest frequencies, depend on the mesh.", "Tunnelling between branches is in the conductivity, and is left out of the shares of the heat and of the medians.", "An element's sites are numbered in the order in which the structure lists them.", "The heat capacity and the diffusivity too are the vibrations' alone.", "Wavevectors q are in the reciprocal axes of the conventional cell.", "The remaining notes are on the crystal's structure and ground state.", "In our tests on oxides, the gap in r²SCAN with a U missed measured ones by 0.5 eV on average, and was about as often too wide as too narrow.", "r²SCAN+U can choose the wrong magnetic order, or give one to a crystal that really has none."], "caution": "Some of these results are doubtful; see the notes after them.", "values": {"conductivity_W_per_m_K": 3.1, "conductivity_by_axis_W_per_m_K": {"a": 2.4, "b": 2.2, "c": 4.2}, "principal_conductivities_W_per_m_K": [2.2, 2.3, 4.6], "isotopically_pure_conductivity_W_per_m_K": 3.1, "conductivity_in_100_nm_grains_W_per_m_K": 2.7, "conductivity_by_axis_within_one_100_nm_grain_W_per_m_K": {"a": 2.0, "b": 1.9, "c": 3.8}, "frequency_below_which_heat_is_carried_in_100_nm_grains_cm-1": {"50%": 85, "90%": 664}, "percent_of_heat_by_the_lowest_three_branches_in_100_nm_grains": 57, "lattice_thermal_diffusivity_mm2_per_s": 0.95, "isochoric_heat_capacity_MJ_per_m3_K": 3.21, "heat_carriers": {"median_free_path_nm": 9.7, "median_speed_km_per_s": 3.1, "median_lifetime_ps": 3.1, "percent_of_heat_capacity_that_carries_half_the_heat": 0.84}, "heat_carriers_along_the_best_direction": {"median_speed_km_per_s": 2.5, "median_lifetime_ps": 2.2, "percent_of_heat_capacity_that_carries_half_the_heat": 0.97}, "heat_carriers_along_the_worst_direction": {"median_speed_km_per_s": 2.4, "median_lifetime_ps": 4.7, "percent_of_heat_capacity_that_carries_half_the_heat": 0.24}, "frequency_below_which_heat_is_carried_cm-1": {"50%": 73, "90%": 517}, "percent_of_heat_by_frequency_cm-1": {"0 to 100": 64, "100 to 200": 15, "200 to 300": 6, "300 to 400": 3, "400 to 500": 2, "500 to 600": 1, "600 to 700": 2, "700 to 800": 3, "over 800": 4}, "percent_of_heat_by_branch": {"1": 24, "2": 22, "3": 18, "4": 2, "5": 1, "6": 1, "7 to 60": 32}, "modes_that_carry_the_most_heat": [{"branch": 3, "at": "q = (1/5, 0, 0)", "equivalent_wavevectors": 2, "frequency_cm-1": 49, "speed_km_per_s": 6.9, "lifetime_ps": 13, "percent_of_heat": 4.6}, {"branch": 1, "at": "q = (1/5, 1/5, 0)", "equivalent_wavevectors": 4, "frequency_cm-1": 30, "speed_km_per_s": 3.0, "lifetime_ps": 25, "percent_of_heat": 2.9}, {"branch": 3, "at": "q = (1/5, 1/5, 0)", "equivalent_wavevectors": 4, "frequency_cm-1": 66, "speed_km_per_s": 6.1, "lifetime_ps": 5.4, "percent_of_heat": 2.6}, {"branch": 2, "at": "q = (0, 0, 1/7)", "equivalent_wavevectors": 2, "frequency_cm-1": 38, "speed_km_per_s": 3.9, "lifetime_ps": 16, "percent_of_heat": 2.4}, {"branch": 2, "at": "q = (1/5, 0, 0)", "equivalent_wavevectors": 2, "frequency_cm-1": 29, "speed_km_per_s": 3.9, "lifetime_ps": 18, "percent_of_heat": 2.0}, {"branch": 3, "at": "q = (0, 1/5, 0)", "equivalent_wavevectors": 2, "frequency_cm-1": 40, "speed_km_per_s": 5.5, "lifetime_ps": 8.9, "percent_of_heat": 2.0}, {"branch": 2, "at": "q = (0, 1/5, 0)", "equivalent_wavevectors": 2, "frequency_cm-1": 28, "speed_km_per_s": 3.9, "lifetime_ps": 15, "percent_of_heat": 1.7}, {"branch": 1, "at": "q = (0, 1/5, 0)", "equivalent_wavevectors": 2, "frequency_cm-1": 26, "speed_km_per_s": 3.5, "lifetime_ps": 18, "percent_of_heat": 1.7}], "heat_capacity_weighted_anharmonic_linewidth_percent_of_frequency": 4.5, "cubic_forces_at_classical_thermal_displacements_percent_of_harmonic": 20, "four_phonon_percent_of_heat_carrying_phonons_scattering": 14, "tunnelling_percent_of_conductivity": 25}, "structure": {"cell": {"a": 9.813, "b": 9.372, "c": 5.294, "beta": 111.43}, "sites": [["Zn", "4e", 0, 0.236, 0.25], ["Fe", "4e", 0, 0.8976, 0.25], ["Si", "8f", 0.196, 0.416, 0.7282], ["O", "8f", 0.1196, 0.2644, 0.6213], ["O", "8f", 0.1249, 0.0876, 0.1497], ["O", "8f", 0.1453, 0.4734, 0.9716]], "relaxed_in": "r²SCAN+U (U = 2.5 eV on Fe)", "starting_structure": "a calculated one from the Materials Project"}, "ground_state": {"method": "r²SCAN+U", "program": "dft", "energy_above_hull_meV_per_atom": 13, "magnetic_order": "antiferromagnetic"}, "notes_on_the_results": {"notes": ["Those differ slightly, which adds to the error of any difference between the runs, and can by itself fail a check.", "The direction of the lowest principal value lies along b.", "The conductivity would be 13% higher without four-phonon scattering, and unchanged in the relaxation-time approximation.", "Our own correction for the longest sound waves, which phono3py's mesh samples poorly, gives 11% of the conductivity.", "The grains' walls are taken to scatter every phonon. The conductivity in grains includes 0.77 W/(m K) of tunnelling, which was calculated again with the walls' scattering added to the modes' widths. The values by axis within one grain include tunnelling.", "Tunnelling isn't calculated again for the mean values without four-phonon scattering and with one isotope of each element, but is held at 0.77 W/(m K).", "By the fitted force constants, the lowest optical mode at Γ is 108 cm⁻¹, with 65% of its kinetic energy on Zn, 15% on O and 11% on Si; and the lowest mode of the waves that double the cell, at the zone-boundary point q = (1, 0, 0), is 55 cm⁻¹, with 58% of its kinetic energy on O (45% on O3), 18% on Zn and 16% on Si. A mode can be low because its atoms are heavy, so these shares needn't show which atom is held most loosely.", "At 600 K its phonons are strongly damped. Heat then also shifts their frequencies, which is left out, and can change the value by a third or more.", "A separate calculation of its harmonic spectrum, by frozen waves, found no imaginary mode at its own wavevectors."]}, "run_times": {"this_property": ["Drawing of randomly displaced supercells: 4 s on 4 vCPUs (AMD EPYC).", "r²SCAN+U single point, 38 runs (spin-polarised): from 71 s (120 atoms, 3 k-points) to 8.8 min (200 atoms, 4 k-points) on 16 vCPUs (AMD EPYC), summing to 2.3 h.", "r²SCAN+U single point, with its SCF unconverged, 2 runs (4 k-points, spin-polarised): 29 min (160 atoms) and 48 min (200 atoms) on 16 vCPUs (AMD EPYC).", "r²SCAN+U single point, 2 runs (4 k-points, spin-polarised): 69 min (160 atoms) and 1.7 h (200 atoms) on 32 vCPUs (Intel Xeon).", "PBEsol+U single point, 3 runs (40 atoms, spin-polarised): from 12 s (24 k-points) to 26 s (84 k-points) on 16 vCPUs (AMD EPYC), summing to 54 s.", "PBEsol+U search for the lowest filling of the orbitals (40 atoms, 6 k-points, spin-polarised, light settings): 3.1 min on 4 vCPUs (AMD EPYC).", "PBEsol+U relaxation (40 atoms, 24 k-points, spin-polarised, 6 steps): 22 s on 16 vCPUs (AMD EPYC).", "PBEsol+U single point with band energies, 2 runs (40 atoms, 84 k-points, spin-polarised): 32 s (bands at 20 k-points) and 49 s (bands at 67 k-points) on 16 vCPUs (AMD EPYC).", "PBEsol+U DFPT permittivity and Born charges with their ground state (40 atoms, 45 k-points, 96-point k-mesh for the field's response in a reduced basis, spin-polarised): 8.1 min on 16 vCPUs (AMD EPYC).", "phono3py and FourPhonon, phonon Boltzmann transport with three-phonon scattering and randomly sampled four-phonon processes, after a fit of force constants to given forces (20 atoms, 350 three-phonon q-points): 5.3 min on 16 vCPUs (Intel Xeon).", "Together these used 153 vCPU-hours."]}}